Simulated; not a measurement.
{"formula": "Tl3AsSe3", "space_group": "R3m", "property": "the elastic constants, and the bulk, shear and Young's moduli", "method": {"name": "small strains, starting from the crystal as relaxed in optB86b-vdW", "program": "VASP 6.6.1", "run_in": "optB86b-vdW", "as_run": ["VASP strained the relaxed crystal, in optB86b-vdW."], "in_general": "The cell is strained slightly along each independent direction, its atoms are relaxed, and the elastic constants are read from the stresses, in the ground state's own method and magnetic order. The moduli are Hill's means for a dense polycrystal at 0 K. They say how a perfect crystal gives at first, and nothing of when it yields or breaks. Our DFT code, VASP or ABINIT gives the forces and stresses, and our own scripts fit the constants to them. Outside our DFT code they also relax the atoms, and they correct VASP's stress for its cutoff."}, "notes": ["VASP strained the relaxed crystal, in optB86b-vdW."], "values": {"bulk_modulus_in_GPa": 23, "shear_modulus_in_GPa": 7, "Young's_modulus_in_GPa": 20}, "structure": {"cell": {"a": 9.938, "c": 7.112}, "sites": [["Tl", "9b", 0.1288, 0.8712, 0], ["As", "3a", 0, 0, 0.5957], ["Se", "9b", 0.1266, 0.8734, 0.445]], "relaxed_in": "optB86b-vdW", "starting_structure": "a calculated one from the Materials Project"}, "notes_on_the_results": {"notes": ["Elastic constants in GPa (atoms relaxed under strains of about 1%, x along a and y in the plane of a and b): C₁₁ = 31.8, C₁₂ = 17.1, C₁₃ = 19.7, C₃₃ = 33.2, C₄₄ = 7.9, C₁₄ = 0.7.", "A polycrystal, by Hill's mean: bulk modulus 23.2 GPa, shear modulus 7.3 GPa, Young's modulus 19.8 GPa, Poisson's ratio 0.36."]}, "run_times": {"this_calculation": ["The learned potential PET-OMat, finite-difference Hessian to precondition DFT's relaxation, 5 runs (7 atoms): 9 to 10 s each on 4 vCPUs (AMD EPYC), summing to 48 s.", "VASP, optB86b-vdW relaxation in a fixed cell for the elastic constants, 5 runs (7 atoms, 7×7×7 k-mesh): from 2.0 min (2 steps) to 10 min (5 steps) on 16 vCPUs (AMD EPYC), summing to 35 min.", "VASP, optB86b-vdW single point for the elastic constants (7 atoms, 7×7×7 k-mesh): 51 s on 16 vCPUs (AMD EPYC).", "Together these used 9.6 vCPU-hours."]}}